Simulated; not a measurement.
{"formula": "KCeSiS4", "space_group": "P2_1/m", "property": "electric field gradients and quadrupole couplings", "method": {"name": "r²SCAN+rVV10", "program": "dft", "known_error": "In our tests on 74 crystals, none a known magnet or with a U, 83 quadrupole couplings lay typically 10% from the measured ones, but small ones can be far off, and in four salts with nearly degenerate d orbitals Fe's Mössbauer splittings were mostly 1.6 to 3 times too large."}, "notes": ["The gradients are for atoms at rest. Vzz is the tensor's principal value of largest size. A coupling is the size of eQVzz/h, for the isotope's tabulated quadrupole moment Q (Stone, IAEA, INDC(NDS)-0833, 2021). A site's number counts its element's sites in the structure's order.", "Spin–orbit coupling is left out, which can move the gradients at and beside Ce. In our tests it moved some heavy elements' by next to nothing, and Bi's in Bi₂Se₃ by over half.", "The gradients are those of the magnetic state, whose order, uneven filling of the orbitals or slight distortion can give a site a gradient or an asymmetry that the structure's symmetry forbids. Where it makes a site's atoms differ, the largest is given. An NQR line leaves out the hyperfine field of that order, which would split it.", "The remaining notes are on the crystal's structure and ground state.", "r²SCAN leaves the 4f electron of trivalent Ce at the Fermi level, which can make an insulator a metal. A partly filled 4f shell has several states in r²SCAN, and a calculation can end in one that is up to 0.1 eV per atom above the lowest.", "r²SCAN+rVV10 can choose the wrong magnetic order, or give one to a crystal that really has none."], "caution": "The crystal's structure or ground state is in some doubt; see the notes after the results.", "structure": {"cell": {"a": 6.53, "b": 6.539, "c": 8.581, "beta": 107.59}, "sites": [["K", "2e", 0.2251, 0.25, 0.4336], ["Ce", "2e", 0.2651, 0.25, 0.9468], ["Si", "2e", 0.7112, 0.25, 0.8116], ["S", "2e", 0.8952, 0.25, 0.064], ["S", "2e", 0.9071, 0.25, 0.6575], ["S", "4f", 0.501, 0.0029, 0.2288]], "relaxed_in": "r²SCAN+rVV10", "starting_structure": "a measured one from the Crystallography Open Database"}, "values": {"sites": {"K": {"Vzz_1e21_V_per_m2": 0.83, "asymmetry": 0.43, "Vzz_axis": "at 58° to its shortest bond (to S)", "isotope": "39K", "quadrupole_coupling_size_MHz": 1.21, "highest_NQR_line_MHz": 0.623}, "Ce": {"Vzz_1e21_V_per_m2": null}, "Si": {"Vzz_1e21_V_per_m2": -1.08, "asymmetry": 0.54}, "S1": {"Vzz_1e21_V_per_m2": 8.22, "asymmetry": 0.18, "isotope": "33S", "quadrupole_coupling_size_MHz": 13.8, "highest_NQR_line_MHz": 6.94}, "S2": {"Vzz_1e21_V_per_m2": 10.2, "asymmetry": 0.12, "isotope": "33S", "quadrupole_coupling_size_MHz": 17.2, "highest_NQR_line_MHz": 8.6}, "S3": {"Vzz_1e21_V_per_m2": 8.23, "asymmetry": 0.04, "isotope": "33S", "quadrupole_coupling_size_MHz": 13.8, "highest_NQR_line_MHz": 6.91}}}, "ground_state": {"method": "r²SCAN+rVV10", "program": "dft", "energy_above_hull_meV_per_atom": 0, "magnetic_order": "ferromagnetic", "kind_of_order_is_decided_in_this_method": false}, "notes_on_the_results": {"notes": ["In 10²¹ V/m², Vzz comes out as +9.49 (asymmetry 0.62) at Ce. That isn't given as a value, since the f shell may be partly filled, and this calculation can't be relied on for which of its orbitals are filled.", "The remaining notes are on the crystal's structure and ground state.", "The magnetic order is undecided, since the lowest states are too close to rank with confidence.", "Beside the open 4f shell of trivalent Ce, the gap in r²SCAN+rVV10 usually opens at the 4f levels, and one of this size was typically a third of HSE06's in our tests."]}, "run_times": {"this_property": ["r²SCAN+rVV10 single point with electric field gradients (14 atoms, 120 k-points, spin-polarised): 65 s on 16 vCPUs (AMD EPYC)."]}}